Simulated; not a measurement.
{"formula": "Er2S3", "space_group": "P2_1/m", "property": "relaxed structure and ground state", "method": {"name": "MS2", "program": "VASP 6.6.1", "in_general": "The crystal is relaxed with density functional theory in VASP, a plane-wave PAW code, using MS2, a meta-GGA functional, with spin. DFT starts from a learned potential's guess (PET-MAD or PET-OMat) where that lies near the starting structure, and from the starting structure too where the guess goes far. A few collinear magnetic orders are tried wherever a moment survives, and the relaxation keeps the starting symmetry unless such an order lowers it. All this is at 0 K, for perfectly ordered crystals, without zero-point energy, spin–orbit coupling, a Hubbard U or long-range dispersion forces. VASP gives the energies, forces and stresses, and our own optimiser moves the atoms and the cell, with the stress corrected for the finite cutoff. In our tests, runs on one structure settled in states up to 0.17 eV per atom apart, and volumes were up to 8% too small.", "caveats": ["Holding 4f in the core can leave false steps in formation energy against La and Lu, which keep it in the valence. We haven't measured them in MS2. A frozen 4f shell overstates the lanthanides' contraction. In our r²SCAN tests against measured cells, insulators' volumes were typically 2% too large with Pr or Nd and 1 to 2% too small with Dy to Tm, against 0.5% too large with Y, La or Lu.", "Our PAW files hold the 4f electrons of Er in the core, as those of a trivalent ion, so its 4f moments and levels are left out unless a method treats that shell by name."]}, "notes": ["Er is calculated as trivalent, with its 4f electrons held in the core, so their moment and levels are left out.", "Holding 4f in the core can leave false steps in formation energy against La and Lu, which keep it in the valence. We haven't measured them in MS2. A frozen 4f shell overstates the lanthanides' contraction. In our r²SCAN tests against measured cells, insulators' volumes were typically 2% too large with Pr or Nd and 1 to 2% too small with Dy to Tm, against 0.5% too large with Y, La or Lu."], "values": {"volume_Å3_per_atom": 22.79, "density_g_per_cm3": 6.28, "formation_energy_eV_per_atom": -2.208, "band_gap_eV": 1.68, "least_direct_gap_eV": 1.68, "magnetic_order_without_4f_moments": "none"}, "structure": {"cell": {"a": 10.041, "b": 3.952, "c": 17.429, "beta": 98.65}, "sites": [["Er", "2e", 0.0134, 0.25, 0.1005], ["Er", "2e", 0.3109, 0.25, 0.4798], ["Er", "2e", 0.312, 0.25, 0.7794], ["Er", "2e", 0.3756, 0.25, 0.0698], ["Er", "2e", 0.6701, 0.25, 0.7179], ["Er", "2e", 0.9513, 0.25, 0.3849], ["S", "2e", 0.1327, 0.25, 0.9688], ["S", "2e", 0.1811, 0.25, 0.3189], ["S", "2e", 0.2315, 0.25, 0.6273], ["S", "2e", 0.4479, 0.25, 0.9247], ["S", "2e", 0.4925, 0.25, 0.2318], ["S", "2e", 0.5484, 0.25, 0.5758], ["S", "2e", 0.7897, 0.25, 0.8682], ["S", "2e", 0.8627, 0.25, 0.2175], ["S", "2e", 0.8849, 0.25, 0.532]], "relaxed_in": "MS2", "starting_structure": "a measured one from the Crystallography Open Database", "before_relaxation": {"space_group": "P2_1/m", "cell": {"a": 10.072, "b": 3.976, "c": 17.389, "beta": 98.66}, "sites": [["Er", "2e", 0.0132, 0.25, 0.1014], ["Er", "2e", 0.311, 0.25, 0.4794], ["Er", "2e", 0.313, 0.25, 0.7796], ["Er", "2e", 0.3755, 0.25, 0.07], ["Er", "2e", 0.6705, 0.25, 0.7188], ["Er", "2e", 0.9508, 0.25, 0.3849], ["S", "2e", 0.1331, 0.25, 0.9685], ["S", "2e", 0.1795, 0.25, 0.3171], ["S", "2e", 0.2321, 0.25, 0.6269], ["S", "2e", 0.4474, 0.25, 0.9244], ["S", "2e", 0.4925, 0.25, 0.2323], ["S", "2e", 0.5481, 0.25, 0.5762], ["S", "2e", 0.7892, 0.25, 0.8688], ["S", "2e", 0.863, 0.25, 0.2176], ["S", "2e", 0.8847, 0.25, 0.5335]]}}, "measured": ["Measured at an unlisted temperature: a = 10.072 Å, b = 3.976 Å, c = 17.389 Å and β = 98.66° (Journal of Alloys and Compounds 323, 91, 2001; COD 1526828). The relaxed volume is 0.7% smaller. In the measured cell, the relaxed fractional coordinates put every atom within 0.04 Å of its measured place."], "notes_on_the_results": {"notes": ["Relaxed Er₂S₃: space group P2_1/m, 30 atoms in the primitive cell, 22.79 Å³ per atom, 6.28 g/cm³", "Neighbours: Er1 and Er3 have 6 S at 2.64 to 2.81 Å [ErS₆ octahedron, angles 77 to 108°]. Er2, Er4 and Er6 have 7 S at 2.65 to 2.92 Å. Er5 has 6 S at 2.59 to 2.79 Å [ErS₆ octahedron, angles 84 to 98°]. S1, S2 and S3 have 4 Er at 2.61 to 2.91 Å. S4 and S6 have 4 Er at 2.59 to 2.73 Å. S5 and S7 have 5 Er at 2.71 to 2.89 Å. S8 has 4 Er (2 at 2.65, 1 at 2.72 and 1 at 2.92 Å). S9 has 5 Er (1 at 2.74, 2 at 2.77 and 2 at 2.83 Å). The shortest Er–Er distance is 3.74 Å.", "Formation energy: −2.208 eV per atom, from hcp Er (space group P6_3/mmc) and orthorhombic S₈ (space group Fddd).", "Magnetism: no moments survive from a start with parallel spins. Er's 4f moment is left out, since its 4f electrons are held in the core.", "Band gap (MS2): 1.68 eV, direct, at Γ."]}, "run_times": {"this_calculation": ["The learned potential PET-OMat, first guess at the structure, which DFT may not use (30 atoms): 8 s on 4 vCPUs (Intel Xeon).", "VASP, MS2 single point (30 atoms, 8 k-points, spin-polarised, light settings): 12 min on 4 vCPUs (AMD EPYC).", "VASP, MS2 single point (30 atoms, 30 k-points): 3.1 min on 16 vCPUs (Intel Xeon).", "The learned potential PET-OMat, finite-difference Hessian to precondition DFT's relaxation (30 atoms): 10 s on 4 vCPUs (Intel Xeon).", "VASP, MS2 relaxation (30 atoms, 8 k-points, 3 steps): 8.8 min on 16 vCPUs (AMD EPYC).", "VASP, MS2 single point with band energies (30 atoms, 16 k-points, bands at 57 k-points): 18 min on 16 vCPUs (Intel Xeon).", "Together these used 8.8 vCPU-hours."]}}